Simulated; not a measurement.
{"formula": "Ba2CaF6", "space_group": "Immm", "property": "lattice thermal conductivity", "of": {"temperature_K": 300}, "method": {"name": "the phonons' Boltzmann equation with three-phonon, four-phonon and isotope scattering, and wave-like tunnelling between branches, on forces from r²SCAN", "program": "The DFT code, phono3py 4.13 and FourPhonon 1.3, with our own scripts for the force constants", "known_error": "In our tests near 300 K, some in PBEsol, crystals that were too anharmonic for this method or had imaginary modes came out at 0.3 to 4 times the measured value."}, "notes": ["Ba and Ca are ordered here on sites with like surroundings, over which a real sample may mix them at random. The conductivity is the ordered model's. Scattering by disorder is left out, so the disordered alloy's may be several times lower, above all where it mixes unlike masses.", "An element's sites are numbered in the order in which the structure lists them.", "Wavevectors q are in the reciprocal axes of the conventional cell.", "The remaining notes are on the crystal's structure and ground state.", "The gap of a halide in r²SCAN is typically 25 to 35% too narrow, by our tests."], "caution": "Some of these results are doubtful; see the notes after them.", "values": {"conductivity_W_per_m_K": null}, "structure": {"cell": {"a": 4.219, "b": 5.993, "c": 12.493}, "sites": [["Ba", "4i", 0, 0, 0.3368], ["Ca", "2a", 0, 0, 0], ["F", "4h", 0, 0.278, 0.5], ["F", "8l", 0, 0.2347, 0.1536]], "relaxed_in": "r²SCAN", "starting_structure": "a calculated one from the Alexandria database"}, "ground_state": {"method": "r²SCAN", "program": "dft", "energy_above_hull_meV_per_atom": 43, "magnetic_order": "none"}, "notes_on_the_results": {"notes": ["The conductivity isn't settled, since at 300 K the calculated widths of its phonons are on average 9.8% of their frequencies, and we trust this perturbation theory only up to 8%. The fitted force constants give no imaginary phonon.", "The solution itself came to 1.82 W/(m K), as a mean over directions. That and the figures below may be far off, and count as no values. In our tests, crystals that were too anharmonic mostly came out at 0.4 to 0.9 times their measured conductivities, but CuI at 4 times. The force constants were fitted to the forces in 132 randomly displaced supercells, with Born charges found by perturbation theory with r²SCAN.", "By direction, the solution came to 1.69 W/(m K) along a, 1.90 along b and 1.86 along c.", "The heat capacity is 2.16 MJ/(m³ K). In displacements as large as classical thermal motion's, the cubic forces are 22% of the harmonic ones. The strongest bonds set that figure, which says little of a loosely held atom. Over all the modes, most of which carry little heat, the phonons' widths are on average 9.8% of their frequencies. Four-phonon collisions make 14% of the scattering of those that carry the heat.", "Half of the heat is carried by phonons below 46 cm⁻¹, and nine tenths below 150, in a spectrum that reaches 394. Half is carried by free paths of over 16 nm, in modes that hold 0.60% of the heat capacity. Half is carried by phonons that are faster than 2.4 km/s, and half by those that live longer than 6.7 ps. These medians follow whichever modes still carry the heat, so more scattering can raise them.", "By frequency, in steps of 25 cm⁻¹ from zero, the shares of the heat are 17, 36, 21, 10, 5, 2, 1, 2, 2 and 2%, with 3% above 250. By branch, counted from the lowest at each wavevector, the first 6 carry 10, 39, 27, 6, 3 and 2%, and the other 21 together 13%.", "These are the 8 modes with the largest shares of the heat on this mesh of 1,170 wavevectors, each with its number of equivalent wavevectors, its frequency, speed and lifetime, and their joint share: branch 3 at q = (0, 1/9, 0), ×2, 31 cm⁻¹, 5.0 km/s, 39 ps, 5.6%; branch 2 at q = (1/13, 0, 0), ×2, 15 cm⁻¹, 2.5 km/s, 99 ps, 3.7%; branch 2 at q = (0, 0, 1/5), ×2, 13 cm⁻¹, 2.5 km/s, 120 ps, 3.5%; branch 2 at q = (0, 1/9, 1/5), ×4, 21 cm⁻¹, 2.6 km/s, 56 ps, 3.4%; branch 3 at q = (0, 0, 1/5), ×2, 26 cm⁻¹, 4.7 km/s, 26 ps, 2.8%; branch 3 at q = (0, 1/9, 1/5), ×4, 39 cm⁻¹, 4.7 km/s, 12 ps, 2.6%; branch 2 at q = (1/13, 1/9, 1/5), ×8, 26 cm⁻¹, 2.5 km/s, 17 ps, 1.8%; branch 3 at q = (0, 2/9, 1/5), ×4, 65 cm⁻¹, 4.4 km/s, 10 ps, 1.4%. The modes nearest Γ also stand for the longer waves that the mesh misses, so their shares, and those of the lowest frequencies, depend on the mesh.", "It would be 16% higher without four-phonon scattering, the same with one isotope of each element, and the same by relaxation times. Tunnelling between modes gives 17% of it, or 0.32 W/(m K), which is left out of the shares of the heat above. Our own correction for the longest sound waves, which phono3py's mesh samples poorly, gives 11% of the conductivity. In grains of 100 nm, whose walls scatter every phonon, it is 1.41 W/(m K), or 77% as much. That includes 0.32 W/(m K) of tunnelling, which was calculated again with the walls' scattering added to the modes' widths. Of the heat in those grains, tunnelling aside, half is carried below 59 cm⁻¹ and nine tenths below 199, and the lowest three branches carry 69%. With tunnelling, the conductivity within such a grain is 1.43 W/(m K) along a, 1.42 along b and 1.39 along c. Tunnelling isn't calculated again for the mean values without four-phonon scattering and with one isotope of each element, but is held at 0.32 W/(m K).", "By the fitted force constants, the lowest optical mode at Γ is 84 cm⁻¹, moving the atoms mostly along a, with 93% of its kinetic energy on Ba; and the lowest mode of the waves that double the cell, at q = (0, 1/2, 1/2), is 45 cm⁻¹, moving the atoms mostly along a, with 71% of its kinetic energy on Ba and 29% on F (18% on F2 and 11% on F1). A mode can be low because its atoms are heavy, so these shares needn't show which atom is held most loosely.", "At 300 K its phonons are strongly damped. Heat then also shifts their frequencies, which is left out, and can change the value by a third or more.", "A separate calculation of its harmonic spectrum, by frozen waves, found no imaginary mode at its own wavevectors."]}, "run_times": {"this_property": ["Drawing of randomly displaced supercells: 1 s on 4 vCPUs (AMD EPYC).", "r²SCAN single point, 126 runs: from 6 s (36 atoms, 4 k-points) to 21 s (45 atoms, 6 k-points) on 4 vCPUs (AMD EPYC), summing to 24 min.", "r²SCAN single point, 10 runs (45 atoms): from 7 s to 10 s (both of those: 2×2×2 k-mesh) on 16 vCPUs (AMD EPYC), summing to 84 s.", "r²SCAN DFPT permittivity and Born charges with their ground state (9 atoms, 64 k-points, further k-points of its own for the field's response): 10 s on 16 vCPUs (AMD EPYC).", "phono3py and FourPhonon, phonon Boltzmann transport with three-phonon scattering and randomly sampled four-phonon processes, after a fit of force constants to given forces (9 atoms, 1,170 three-phonon q-points): 6.5 min on 16 vCPUs (AMD EPYC).", "Together these used 3.7 vCPU-hours."]}}